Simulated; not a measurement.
{"formula": "AlMoF6", "space_group": "Fm-3m", "property": "effective masses", "method": {"name": "r²SCAN+U without spin–orbit coupling or phonons, as the bare bands' conductivity masses, averaged over each edge's carriers at 300 K", "program": "The DFT code and BoltzTraP2 26.3.1"}, "notes": ["The distance to the next band is the least at one k-point, among the states within 0.1 eV of the edge.", "The masses are averaged over magnetic domains.", "The moments are held in their order, which a real crystal may have lost at 300 K. Another order, even of nearly the same energy, can halve or double a heavy mass.", "These masses can depend strongly on the U, and with the same U two codes differed by a quarter in one of our tests. Real carriers in such a crystal may hop as small polarons, which are left out.", "The remaining notes are on the crystal's structure and ground state.", "The gap in r²SCAN+U may be too narrow, but a U on Mo or W can also open a gap in a crystal that is really a metal.", "r²SCAN+U can choose the wrong magnetic order, or give one to a crystal that really has none."], "caution": "Some of these results are doubtful; see the notes after them.", "values": {"electron_mass_mₑ": 1.5, "electron_density_of_states_mass_mₑ": 1.6, "effective_density_of_conduction_states_at_300_K_per_cm3": 4.9e+19, "distance_to_the_next_conduction_band_of_its_spin_eV": 0.28, "hole_mass_mₑ": 3.8, "hole_density_of_states_mass_mₑ": 5.7, "effective_density_of_valence_states_at_300_K_per_cm3": 3.4e+20, "distance_to_the_next_valence_band_of_its_spin_eV": 0.11}, "structure": {"cell": {"a": 7.715}, "sites": [["Al", "4a", 0, 0, 0], ["Mo", "4b", 0.5, 0.5, 0.5], ["F", "24e", 0.2333, 0, 0]], "relaxed_in": "r²SCAN+U (U = 2.7 eV on Mo)", "starting_structure": "a calculated one, made by putting other elements into a structure from the Materials Project or the Crystallography Open Database and relaxing it with the learned potential PET-OMat"}, "ground_state": {"method": "r²SCAN+U", "program": "dft", "energy_above_hull_meV_per_atom": 25, "magnetic_order": "antiferromagnetic"}, "notes_on_the_results": {"notes": ["HSE06 puts a band edge in another valley, so the masses may differ from these.", "The magnetic cell is twice as large as the crystal's primitive cell. That folds the bands, so the next band can be the same one, brought from another wavevector."], "on_the_method": {"known_error": "We have no test on magnets or on bands as narrow as its holes', whose masses depend strongly on the functional and the U, and whose real carriers often hop as small polarons."}}, "run_times": {"this_property": ["r²SCAN+U single point with band energies, 6 runs (16 atoms, 216 k-points, spin-polarised): from 7 s (bands at 1 k-point) to 25 s (bands at 320 k-points) on 16 vCPUs (AMD EPYC), summing to 1.7 min.", "BoltzTraP2, band interpolation and Boltzmann transport (16 atoms, 16 bands, 206 irreducible k-points): 9 s on 4 vCPUs (Intel Xeon).", "Together these used 27 vCPU-minutes."]}}